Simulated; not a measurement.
{"formula": "Ti3VS4", "space_group": "P2/m", "property": "electric field gradients and quadrupole couplings", "method": {"name": "r²SCAN", "program": "dft", "known_error": "In our tests on 74 crystals, none a known magnet or with a U, 83 quadrupole couplings lay typically 10% from the measured ones, but small ones can be far off, and in four salts with nearly degenerate d orbitals Fe's Mössbauer splittings were mostly 1.6 to 3 times too large."}, "notes": ["The gradients are for atoms at rest. Vzz is the tensor's principal value of largest size. A coupling is the size of eQVzz/h, for the isotope's tabulated quadrupole moment Q (Stone, IAEA, INDC(NDS)-0833, 2021). A site's number counts its element's sites in the structure's order.", "The gradients are those of the magnetic state, whose order, uneven filling of the orbitals or slight distortion can give a site a gradient or an asymmetry that the structure's symmetry forbids. Where it makes a site's atoms differ, the largest is given. An NQR line leaves out the hyperfine field of that order, which would split it.", "The remaining notes are on the crystal's structure and ground state.", "Without a U, r²SCAN can turn an insulating sulfide or selenide with moments into a metal, as r²SCAN did GaV₄S₈ in our tests, though most such metals had no gap in HSE06 either.", "r²SCAN can give a metal moments that are too large, or that the real one lacks, and can choose the wrong order."], "caution": "The crystal's structure or ground state is in some doubt; see the notes after the results.", "values": {"sites": {"Ti1": {"Vzz_1e21_V_per_m2": -1.61, "asymmetry": 0.35, "isotope": "49Ti", "quadrupole_coupling_size_MHz": 9.6, "highest_NQR_line_MHz": 2.03}, "Ti2": {"Vzz_1e21_V_per_m2": -1.56, "asymmetry": 0.62, "isotope": "49Ti", "quadrupole_coupling_size_MHz": 9.31, "highest_NQR_line_MHz": 1.91}, "Ti3": {"Vzz_1e21_V_per_m2": 1.3, "asymmetry": 0.7, "isotope": "49Ti", "quadrupole_coupling_size_MHz": 7.78, "highest_NQR_line_MHz": 1.58}, "V": {"Vzz_1e21_V_per_m2": 1.24, "asymmetry": 0.53, "Vzz_axis": "along a", "isotope": "51V", "quadrupole_coupling_size_MHz": 1.55, "highest_NQR_line_MHz": 0.323}, "S1": {"Vzz_1e21_V_per_m2": 2.12, "asymmetry": 0.64, "isotope": "33S", "quadrupole_coupling_size_MHz": 3.56, "highest_NQR_line_MHz": 1.9}, "S2": {"Vzz_1e21_V_per_m2": 2.18, "asymmetry": 0.11, "isotope": "33S", "quadrupole_coupling_size_MHz": 3.66, "highest_NQR_line_MHz": 1.83}}}, "structure": {"cell": {"a": 5.767, "b": 3.404, "c": 6.233, "beta": 89.96}, "sites": [["Ti", "1a", 0, 0, 0], ["Ti", "1c", 0, 0, 0.5], ["Ti", "1e", 0.5, 0.5, 0], ["V", "1h", 0.5, 0.5, 0.5], ["S", "2m", 0.3364, 0, 0.7478], ["S", "2n", 0.1665, 0.5, 0.2511]], "relaxed_in": "r²SCAN", "starting_structure": "a calculated one from the Alexandria database"}, "ground_state": {"method": "r²SCAN", "program": "dft", "energy_above_hull_meV_per_atom": 87, "magnetic_order": "ferrimagnetic", "kind_of_order_is_decided_in_this_method": false}, "notes_on_the_results": {"notes": ["By Löwdin's projections, V's d orbitals hold 3.93 electrons, and dxy + dx²−y² − (dxz + dyz)/2 − dz² is +0.03, with z along the axis of Vzz. These counts move charge from anions to cations, so they compare only between sites with like neighbours, and to about 0.03 electron. A positive imbalance makes Vzz more positive, but uneven p orbitals, which aren't counted, often outweigh it.", "At Ti1, Ti2, Ti3, S1 and S2, a coarser mesh of k-points may change the gradient by up to a quarter, or by 0.04 × 10²¹ V/m² where it is small.", "The remaining notes are on the crystal's structure and ground state.", "The magnetic order is undecided, since the lowest states are too close to rank with confidence."]}, "run_times": {"this_property": ["r²SCAN single point with electric field gradients, 2 runs (8 atoms, spin-polarised): 68 s (1,456 k-points) and 2.4 min (3,060 k-points) on 16 vCPUs (AMD EPYC).", "r²SCAN single point (8 atoms, 720 k-points, spin-polarised): 43 s on 16 vCPUs (AMD EPYC).", "Together these used 67 vCPU-minutes."]}}